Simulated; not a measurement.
{"formula": "CaIn2F8", "space_group": "C2/m", "property": "point defect", "of": {"defect": "interstitial In"}, "method": {"name": "HSE06 supercell at one k-point, with the atoms held where r²SCAN left them after a search in PBEsol, and corrected for its size", "program": "VASP 6.6.1, with our DFT code for the band gap and the permittivities, and pydefect 0.10.1 for the correction"}, "notes": ["Charges from +3 to +1 were calculated, in a supercell of 88 atoms whose images lie 11.5 Å apart. There, at one mean-value k-point, away from Γ, VASP relaxed eight defect structures with PBEsol, and then, with r²SCAN, the best at each charge that the defect held. A relaxation stops, often at its first step in the second functional, once it is predicted to gain under 4 meV more in the first or 8 meV in the second, and that gain is counted. One that runs out of steps may have up to 50 meV left. The size correction (after Kumagai and Oba) uses a static permittivity of 5.0 to 10.6 by axis.", "Only its likeliest places were calculated, so a lower one may have been missed. Only the nearest neighbours are listed, so longer bonds may be left out.", "The remaining notes are on the crystal's structure and ground state.", "The gap of a halide in r²SCAN is typically 25 to 35% too narrow, by our tests."], "caution": "Some of these results are doubtful; see the notes after them.", "structure": {"cell": {"a": 8.886, "b": 6.689, "c": 5.512, "beta": 103.21}, "sites": [["Ca", "2a", 0, 0, 0], ["In", "4i", 0.3192, 0, 0.5561], ["F", "4i", 0.1883, 0, 0.811], ["F", "4i", 0.438, 0, 0.2683], ["F", "8j", 0.1433, 0.1921, 0.3206]], "relaxed_in": "r²SCAN", "starting_structure": "a calculated one from the Alexandria database"}, "values": {"host_band_gap_eV": 6.9, "stable_charges": null, "transition_levels": [{"charges": "+3/+1", "above_valence_band_eV": 4.54, "below_conduction_band_eV": 2.36}, {"charges": "+1/0", "above_valence_band_eV": null, "below_conduction_band_eV": null}]}, "ground_state": {"method": "r²SCAN", "program": "our DFT code", "energy_above_hull_meV_per_atom": 33, "magnetic_order": "none"}, "notes_on_the_results": {"notes": ["VASP then ran HSE06 on three of the defect's structures and on the perfect cell, with the atoms held. Those are the states that were stable in r²SCAN or might become so, and the hybrid hasn't tested any other charge. The valence-band top is the perfect cell's highest level, moved by r²SCAN's step from its k-point to the true top, and the gap of 6.9 eV is HSE06's by our DFT code.", "The study in r²SCAN has these doubts. No charge more negative than +1 was calculated. The defect may rearrange again to take more carriers, so which of those are stable isn't known. The hybrid ran only on its structures, so a level beside a charge of 0 isn't settled here either.", "As the Fermi level rises through the gap, the defect's charge seems to go from +3 to +1, then 0. (+3/+1) lies 4.54 eV above the valence-band top and 2.36 eV below the conduction-band bottom. It takes more than one electron at once (negative U), and there the charge +2 lies 0.16 eV higher. (+1/0) isn't settled: at a charge of 0, its electron might trap itself in so polar a crystal, and no distortion that would trap it was calculated. It isn't known whether the defect can turn negative.", "Counting from the valence-band top, the study from r²SCAN's energies, in the same gap, has (+3/+1) at 4.50 eV; (+1/0) not settled. Not all of that study's levels are settled.", "At a charge of +3, it has 6 F at 2.05 to 2.24 Å, and one Ca atom has moved 1.7 Å away from it. At a charge of +1, it has 6 F at 2.47 to 2.93 Å, and one Ca atom has moved 1.6 Å away from it.", "HSE06 often makes so wide a gap too narrow, by a few tenths of an eV or, in the widest, by over 2 eV, so levels may lie further from one edge or both than is given, and one just inside the true gap may be missed."], "on_the_method": {"known_error": "This sort of defect wasn't checked systematically, but donors' levels deeper than 0.1 eV were 0.3 eV from measured ones on average, and anion vacancies' 0.5 eV."}}, "run_times": {"this_property": ["Our DFT code, r²SCAN single point (11 atoms, 60 k-points): 13 s on 4 vCPUs (Intel Xeon).", "Our DFT code, HSE06 single point (11 atoms, 36 k-points): 15 s on 16 vCPUs (AMD EPYC).", "Our DFT code, r²SCAN single point with band energies (11 atoms, 147 k-points, bands at 4 k-points): 11 s on 4 vCPUs (Intel Xeon).", "Our DFT code, r²SCAN DFPT Γ-point phonons, permittivity and Born charges with their ground state (11 atoms, 60 k-points, further k-points of its own for the field's response): 20 s on 16 vCPUs (AMD EPYC).", "pydefect, finite-size charge corrections, 14 runs: 2 to 3 s each on 4 vCPUs (AMD EPYC), summing to 33 s.", "Its runs, timed or not, include those on the perfect crystal, and the semilocal search for the defect's structures."]}}